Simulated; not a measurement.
{"formula": "Ba2GeSe4", "space_group": "P2_1/m", "property": "band gap's change with temperature", "method": {"name": "the non-adiabatic theory of Allen, Heine and Cardona, with r²SCAN's electrons and harmonic phonons from displaced atoms in a supercell, and a learned potential's thermal expansion", "program": "VASP 6.6.1, with our DFT code for the Born charges, the electronic permittivity and the expansion's effect on the gap; UPET 0.3.1 for the learned potentials; phonopy 4.13.0 to test the phonons; and our own scripts for the force constants, the longest polar waves, Fröhlich's estimate and the expansion", "known_error": "In our tests on tetrahedral group IV, III–V and II–VI semiconductors, 12 slopes near 300 K were typically 12% off measurement, mostly too gentle, and 15 zero-point shifts 40% off (most against the values in Miglio et al., arXiv:2011.12765), mostly too large in size, but other crystals may err far more: in LiH the method missed nearly all of the gap's measured fall from 0 to 300 K."}, "notes": ["Each shift, and each change of the cell, is from the static crystal, whose atoms are at rest. A band edge's shift is positive upward in energy. The edges' wave vectors are the ground state's, and a real or warm crystal may order its valleys otherwise. Excitons, spin–orbit coupling and the phonons' anharmonicity are left out.", "The thermal expansion is by the quasi-harmonic approximation to first order, in the learned potential PET-OMAD, on a structure that the potential relaxed and DFT didn't. Its strains are put on the cell that is given, and DFT gives their effect on the gap.", "Such potentials' expansions are typically 10 to 20% off measurement, and sometimes far more, and they often err on which axis expands more.", "The phonons were calculated in one supercell, of 56 atoms and with one wave vector for its electrons, and interpolated to a mesh of 10×10×8, with a correction for longer polar waves.", "A broadening of the levels by 20 meV leaves the polar phonons' part of the slope unsure by about 20%, and usually too steep.", "The vibrations are calculated without rVV10, in the cell that was relaxed with it.", "Fröhlich's binding, αħω, is what the field of the polar phonons alone would give a carrier at its band edge, and is only for comparison. Its mass is the square of the mean of √m over directions and over the edge's bands, a polar phonon's energy from the edge.", "The gap at 300 K is the ground state's gap plus the shift, so it has that gap's error.", "The remaining notes are on the crystal's structure and ground state.", "The gap in r²SCAN+rVV10 is typically 20 to 30% too narrow, by our tests."], "values": {"slope_at_300_K_meV_per_K": -0.66, "zero_point_shift_meV": -152, "shift_at_300_K_meV": -328, "change_from_0_to_300_K_meV": -176, "band_gap_at_300_K_in_r²SCAN+rVV10_eV": 1.48, "by_vibrations_at_a_fixed_lattice": {"slope_at_300_K_meV_per_K": -0.83, "zero_point_shift_meV": -150, "shift_at_300_K_meV": -335}, "by_thermal_expansion": {"slope_at_300_K_meV_per_K": 0.16, "zero_point_shift_meV": -3, "shift_at_300_K_meV": 6}, "valence_edge_at_a_fixed_lattice": {"at": "Γ", "slope_at_300_K_meV_per_K": 0.3, "zero_point_shift_meV": 70, "shift_at_300_K_meV": 137}, "conduction_edge_at_a_fixed_lattice": {"at": "Γ", "slope_at_300_K_meV_per_K": -0.52, "zero_point_shift_meV": -80, "shift_at_300_K_meV": -197}, "frohlich_coupling": {"hole": 3.0, "electron": 2.4}, "frohlich_binding_meV": {"hole": 48, "electron": 36}, "frohlich_mass_m_e": {"hole": 0.84, "electron": 0.47}, "mean_electronic_permittivity": 5.5, "mean_static_permittivity": 15.4, "mean_polar_phonon_meV": 15, "mean_phonon_meV": 15, "rms_displacement_along_one_axis_pm": {"Ge": {"0 K": 4.2, "300 K": 11.1}, "Se": {"0 K": 4.9, "300 K": 13.3}, "Ba": {"0 K": 4.4, "300 K": 12.8}}, "volume_change_in_a_learned_potential_percent": {"0 K": 0.4, "300 K": 1.93}, "axes_change_at_300_K_in_a_learned_potential_percent": {"a": -2.94, "b": 1.13, "c": 4.68}}, "structure": {"cell": {"a": 7.001, "b": 7.081, "c": 9.173, "beta": 109.15}, "sites": [["Ba", "2e", 0.2135, 0.25, 0.0463], ["Ba", "2e", 0.2852, 0.25, 0.577], ["Ge", "2e", 0.7934, 0.25, 0.2111], ["Se", "2e", 0.5866, 0.25, 0.3681], ["Se", "2e", 0.6311, 0.25, 0.9409], ["Se", "4f", 0.0114, 0.5097, 0.2735]], "relaxed_in": "r²SCAN+rVV10", "starting_structure": "a measured one from the Crystallography Open Database"}, "ground_state": {"method": "r²SCAN+rVV10", "program": "our DFT code", "energy_above_hull_meV_per_atom": 0, "band_gap_eV": 1.81, "magnetic_order": "none"}, "notes_on_the_results": {"notes": ["A second learned potential, PET-MAD, gives its own expansion, likewise of a structure that it relaxed, which moves the gap by +3 meV at 0 K and +32 meV at 300 K, with a slope of +0.098 meV/K.", "Halving that mesh moves the shifts at 0 and 300 K by 46 and 28 meV, and the slope by 0.07 meV/K.", "In VASP's runs for the vibrations, the gap between the wave vectors of the ground state's edges is 1.85 eV before any shift."]}, "run_times": {"this_property": ["Our DFT code, r²SCAN single point (14 atoms, 36 k-points): 15 s on 4 vCPUs (Intel Xeon).", "Our DFT code, r²SCAN DFPT permittivity and Born charges with their ground state (14 atoms, 36 k-points, further k-points of its own for the field's response): 73 s on 16 vCPUs (AMD EPYC).", "The learned potential PET-OMAD, relaxation, and quasi-harmonic phonons in supercells (14-atom unit cell): 2.8 min on 4 vCPUs (AMD EPYC).", "Our DFT code, r²SCAN+rVV10 single point, 7 runs (14 atoms, 96 k-points): 8 to 19 s each on 16 vCPUs, summing to 80 s.", "Our DFT code, r²SCAN+rVV10 single point with band energies, 7 runs (14 atoms, 24 k-points): from 6 s (bands at 36 k-points) to 13 s (bands at 56 k-points) on 16 vCPUs, summing to 67 s.", "The learned potential PET-MAD, relaxation, and quasi-harmonic phonons in supercells (14-atom unit cell): 2.3 min on 4 vCPUs (Intel Xeon).", "Our DFT code, r²SCAN+rVV10 single point with band energies, 3 runs (14 atoms, 24 k-points, bands at 5 k-points): 8 to 9 s each on 4 vCPUs (AMD EPYC), summing to 25 s."]}}